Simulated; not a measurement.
{"formula": "Pb8Zr5Ti3O24", "space_group": "Pm", "property": "refractive index and optical absorption", "method": {"name": "r²SCAN by independent particles, moved to HSE06's gap, without excitons, local fields, phonons or spin–orbit coupling", "program": "dft", "known_error": "In our tests on 54 crystals with direct gaps over 1.2 eV, it missed the refractive index measured below the gap by 3% on average, while Abbe numbers were about a quarter too high, and absorption near the edge was often only half the measured."}, "notes": ["If p, d or f levels of Pb form a band edge, spin–orbit coupling mixes them, which can brighten a weak or forbidden transition, though not one that parity forbids, and can shrink the spread between polarisations.", "The onsets share the error of HSE06's gap. In our tests on 25 oxides of early transition metals to which it gave 2 to 4 eV, HSE06 missed the measured gap, mostly an edge of absorption, by 0.4 eV on average, and was usually too wide.", "The remaining notes are on the crystal's structure and ground state.", "The gap in r²SCAN is typically 20 to 30% too narrow, by our tests.", "With spin–orbit coupling a gap in r²SCAN is usually too narrow, so it needn't be nearer the real one than the gap without."], "caution": "Some of these results are doubtful; see the notes after them.", "structure": {"cell": {"a": 8.186, "b": 8.097, "c": 8.428, "beta": 91}, "sites": [["Pb", "2c", 0, 0.2483, 0], ["Pb", "2c", 0.035, 0.2499, 0.53], ["Pb", "2c", 0.487, 0.251, 0.5117], ["Pb", "2c", 0.5142, 0.2606, 0.0222], ["Zr", "1a", 0.2794, 0, 0.2342], ["Zr", "1a", 0.7714, 0, 0.7322], ["Zr", "1a", 0.7816, 0, 0.2421], ["Zr", "1b", 0.7731, 0.5, 0.7322], ["Zr", "1b", 0.7842, 0.5, 0.2432], ["Ti", "1a", 0.2805, 0, 0.7485], ["Ti", "1b", 0.2737, 0.5, 0.2426], ["Ti", "1b", 0.2797, 0.5, 0.7532], ["O", "1a", 0.0356, 0, 0.2171], ["O", "1a", 0.0538, 0, 0.6993], ["O", "1a", 0.2778, 0, 0.9596], ["O", "1a", 0.3065, 0, 0.4713], ["O", "1a", 0.5244, 0, 0.7214], ["O", "1a", 0.5343, 0, 0.1887], ["O", "1a", 0.7831, 0, 0.4779], ["O", "1a", 0.8152, 0, 0.9694], ["O", "1b", 0.0485, 0.5, 0.2211], ["O", "1b", 0.0538, 0.5, 0.7019], ["O", "1b", 0.2849, 0.5, 0.9615], ["O", "1b", 0.3024, 0.5, 0.4564], ["O", "1b", 0.5241, 0.5, 0.7171], ["O", "1b", 0.533, 0.5, 0.1964], ["O", "1b", 0.7887, 0.5, 0.4784], ["O", "1b", 0.8102, 0.5, 0.9712], ["O", "2c", 0.2869, 0.2515, 0.7074], ["O", "2c", 0.302, 0.2596, 0.2118], ["O", "2c", 0.7871, 0.2508, 0.196], ["O", "2c", 0.8184, 0.2501, 0.7211]], "relaxed_in": "r²SCAN", "starting_structure": "a calculated one from the Open Quantum Materials Database"}, "values": {"refractive_index_at_long_wavelengths": 2.34, "electronic_permittivity": 5.5, "refractive_index_at_589_nm": 2.43, "refractive_index_at_589_nm_by_polarisation": {"at 40° from c": 2.4, "along b": 2.43, "at 41° from a": 2.46}, "birefringence_at_long_wavelengths": 0.052, "birefringence_at_589_nm": 0.062, "abbe_number": 21, "onset_of_direct_absorption_at_1_per_μm_eV": 3.94, "onset_above_band_gap_eV": 0.32, "onset_of_direct_absorption_at_10_per_μm_eV": 4.42, "direct_absorption_at_589_nm_per_μm": 0, "efficiency_of_an_ideal_solar_cell_0.5_μm_thick_by_direct_absorption_percent": 0.1}, "ground_state": {"method": "r²SCAN", "program": "dft", "energy_above_hull_meV_per_atom": 35, "magnetic_order": "none"}, "notes_on_the_results": {"notes": ["Every transition is moved up by 0.67 eV, which makes the least direct gap 3.62 eV, as in HSE06. That is also its band gap.", "The transition across r²SCAN's least direct gap, at Γ, is forbidden or nearly so: its Kane energy 2|p|²/m is under 0.01 eV. The first transition at that point whose mean Kane energy is 1 eV or more lies 0.44 eV higher.", "Direct absorption that is under 1 per μm, but can still matter in a thick piece, begins at the least direct gap of 3.62 eV.", "Some polarisation reaches 1 per μm at 3.88 eV, and at 4.05 eV all of them do, a spread of 0.16 eV. The first polarisation lies at 3° from a and the last at 3° from c, 83° apart.", "Up to 11 eV, the mean ε₂, smoothed, has a peak of 9.5 at 7.3 eV.", "Spin–orbit coupling, which is left out, narrows the band gap by 0.27 eV, and may move the onsets by as much.", "The remaining notes are on the crystal's structure and ground state.", "The ground state's band edges weren't searched for again with spin–orbit coupling, so its gap with that may be too wide."]}, "run_times": {"this_property": ["HSE06 single point with band energies (40 atoms, 3×3×3 k-mesh, bands at 7 k-points): 47 s on 32 vCPUs (AMD EPYC).", "r²SCAN single point with independent-particle optics, 2 runs (40 atoms, 36 k-points): 52 s (1 k-point for the optics, 103 empty bands) and 33 min (159 empty bands) on 16 vCPUs (AMD EPYC).", "Together these used 9.4 vCPU-hours."]}}